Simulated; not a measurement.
{"title": "Zn(C₂H₅)₂(g) → ZnC₂H₅* + C₂H₅*, at an adatom and the nearest rest atom (bare Al and bare N) on AlN(000-1)-2×2 with Al adatoms", "sort": "dissociative adsorption", "process": "epitaxy on AlN from the vapour, or its doping, pretreatment or contamination", "equation": "Zn(C₂H₅)₂(g) → ZnC₂H₅* + C₂H₅*", "surface": "AlN(000-1)-2×2 with Al adatoms: the face that ends in N, with one adatom over a hollow and one rest atom in each 2×2 unit. It is clean. The site is an adatom and the nearest rest atom (Al and N), which are bare. In the equation, * marks a group on the surface.", "molecules": ["diethylzinc"], "series": [{"series": "dissociative adsorption, as the reaction changes (crystal: AlN; face: (000-1)-2×2 with metal adatoms; cover of the other sites: none; at an adatom and the nearest rest atom (bare Al and bare N))", "what_changes": "the reaction", "here": "Zn(C₂H₅)₂(g) → ZnC₂H₅* + C₂H₅*"}, {"series": "dissociative adsorption, as the crystal changes (reaction: Zn(C₂H₅)₂(g) → ZnC₂H₅* + C₂H₅*; face: (000-1)-2×2 with metal adatoms; cover of the other sites: none; site: an adatom and the nearest rest atom)", "what_changes": "the crystal", "here": "AlN, at an adatom and the nearest rest atom (bare Al and bare N)"}, {"series": "dissociative adsorption, as the face changes (reaction: Zn(C₂H₅)₂(g) → ZnC₂H₅* + C₂H₅*; crystal: AlN; cover of the other sites: none)", "what_changes": "the face", "here": "(000-1)-2×2 with metal adatoms, at an adatom and the nearest rest atom (bare Al and bare N)"}], "method": {"slab": "The slab has 8 atomic layers, and was built at the bulk's r²SCAN+rVV10 lattice constants. Its lowest two layers are held, as is the underside's ending of H on three dangling bonds in four and NH₃ on the fourth. The top's reconstruction and cover were chosen, and weren't tested against others. For this record DFT relaxed all but the 45 held atoms of the slab's 120 (Al₅₁N₅₁H₁₈), in a periodic cell of 10.75 by 10.75 Å at 120° (1.00 nm²) that is 30 Å high.", "dft": "Plane-wave PAW DFT in our DFT code, with a cutoff of 510 eV (around which the plane waves fade out), a 2×2 mesh of k-points shifted from Γ by 0.5 and 0.5 of a step, Gaussian smearing of 0.02 eV and a dipole correction. Each gas is one molecule in a box, at the same cutoff. Structures were converged on r²SCAN+rVV10's own forces, to 0.03 eV/Å unless a doubt says otherwise, by our optimiser, in which a learned potential only chooses the next point. Each energy is then a single point with a search for lower electronic states, magnetic ones included. The values in HSE06-D3(BJ), rev-vdW-DF2, RPBE and ωB97M-V are such single points on r²SCAN+rVV10's structures, and not those methods' own minima or saddles. RPBE has no dispersion term, so can put a state that dispersion binds, as it does a large adsorbed molecule, far too high.", "search": "Paths were searched with the potential PET-MAD (PET-MAD-S 1.6, learned from r²SCAN without spin), with D3(BJ) added. From 2 choices of reacting atoms it relaxed 240 poses with the bonds half made, tried to climb from 48 of them to saddles, and drove the bonds from 30 other starts, and found 17 paths, repeats included. The choices were of these sorts: ZnC₂H₅ goes to the Al adatom and C₂H₅ to the N rest atom; ZnC₂H₅ goes to the N rest atom and C₂H₅ to the Al adatom. One of the lowest paths was then tried in DFT. A lower path, or another reaction altogether, may exist. Any barrier between the gas and the path's start wasn't searched for in DFT.", "warnings": "The optimiser's points go through the program's interface for dynamics, which can warn of a trajectory's energy whenever the search jumps to an unrelated structure. A real change of electronic state at a given structure shows against its single point, and is then listed as a doubt."}, "known_errors": ["This sort of step missed our check against measurements. Against 3 measured activation energies of hydrides' and HCl's sticking on Si(001) and Ge(001), with zero-point terms added and the lowest of our mechanisms for each, r²SCAN+rVV10 was off by 0.33 eV on average (98% of their mean size), and too low in each. On the same structures the error was 0.26 eV (77%) in HSE06-D3(BJ), 0.21 eV (62%) in rev-vdW-DF2, 0.19 eV (57%) in RPBE. An apparent activation energy of sticking is only a rough measure of the saddle's energy from the gas.", "In 94 random steps of this kind, a second search with two to four times the tries found a path more than 0.1 eV lower, or one with no barrier, in 6, where barriers averaged 1.0 eV. Six slower ones hadn't ended, and neither search can find a mechanism that wasn't among its routes.", "On our structures, mostly of non-metals, VASP's single points repeated 133 of r²SCAN+rVV10's barriers to 0.008 eV on average (1% of their mean size), and 159 reaction energies to 0.012 eV (1%). A finer k-mesh moved such values by under 0.01 eV on average (under 1%), and by 0.17 eV at most.", "Energies are electronic ones, extrapolated to no smearing, with no zero-point, thermal or entropy terms and no spin–orbit coupling. They hold for this slab and coverage, and the slab's size wasn't varied for this case."], "reacting_bonds": {"site_and_mechanism": "ZnC₂H₅ goes to the N rest atom and C₂H₅ to the Al adatom", "bonds_to_form": ["Zn121–N4", "C122–Al119"], "bonds_to_break": ["Zn121–C122"]}, "outcome": "No barrier was found along this path. DFT followed it downhill to the reacted state. It starts 0.51 eV below the reactants apart, with the gas's nearest atom 3.1 Å from one of the surface's. The gas can also stay whole, as the adsorbed complex, and the barrier from that is unknown.", "values": [{"quantity": "barrier from the path's start to its end", "definition": "No saddle was found, in r²SCAN+rVV10. The other methods didn't test that.", "eV": {"r²SCAN+rVV10": 0.0}}, {"quantity": "adsorption energy", "definition": "The energy of the adsorbed complex less that of the reactants apart. It's negative where the gas binds, before it reacts. Only places near the reacting sites were searched.", "eV": {"r²SCAN+rVV10": -2.43, "HSE06-D3(BJ)": -2.72, "rev-vdW-DF2": -1.96, "RPBE": -1.06, "ωB97M-V": -2.52}, "agreement": "The slab's 4 methods with dispersion agree on the sign, and span 0.76 eV, or 31% of r²SCAN+rVV10's value. RPBE, without dispersion, has the same sign as r²SCAN+rVV10."}, {"quantity": "reaction energy", "definition": "The energy of the path's end less that of the reactants apart. It's negative where the step releases energy. The product is the minimum in which this path ends, and may not be the lowest.", "eV": {"r²SCAN+rVV10": -3.55, "HSE06-D3(BJ)": -3.86, "rev-vdW-DF2": -3.18, "RPBE": -2.34, "ωB97M-V": -3.7}, "agreement": "The slab's 4 methods with dispersion agree on the sign, and span 0.68 eV, or 19% of r²SCAN+rVV10's value. RPBE, without dispersion, has the same sign as r²SCAN+rVV10."}, {"quantity": "reaction energy to the lowest product found", "definition": "The same equation's energy, to the lowest product of a separate search over sites and conformers, which a learned potential proposed and DFT relaxed. No path to that product was calculated. This case's series take this value. Its route or site, before it relaxed: ZnC₂H₅ goes to the N rest atom and C₂H₅ to the Al adatom. In it N4 is bonded to Al16, Zn121, Al13 and Al18; Al119 is bonded to N10, C122, N8 and N5; Zn121 is bonded to N4 and C129; C122 is bonded to H128, H127, C123 and Al119. It's also held by Al120–C130.", "eV": {"r²SCAN+rVV10": -3.87, "HSE06-D3(BJ)": -4.18, "rev-vdW-DF2": -3.43, "RPBE": -2.54, "ωB97M-V": -4.02}, "agreement": "The slab's 4 methods with dispersion agree on the sign, and span 0.75 eV, or 19% of r²SCAN+rVV10's value. RPBE, without dispersion, has the same sign as r²SCAN+rVV10."}], "states": {"about": "All of these are r²SCAN+rVV10's, unless a key names another method. An atom's number is its place in the cell, and a bonded neighbour is any atom within about 1.3 times the sum of the covalent radii, which at a saddle can be a mere contact. Energies count from the surface before the step, with any arriving gas far away. A slab's gap and edges are those of the whole thin slab at its k-points, surface states and underside included, so they aren't the material's own. Those points omit Γ, so they can overstate even the slab's gap, and serve only to compare states. Where a molecule has no bound empty level, its LUMO is a state of its box. The dipole is the whole cell's, and is positive where its positive end is on top.", "in_order": [{"state": "the surface before the step", "is": "a minimum", "bonded_neighbours_Å": {"N4": "Al16 1.78, Al18 1.78, Al13 1.78", "Al119": "N10 1.86, N5 1.86, N8 1.86"}, "bader_charges_e": {"N4": -2.45, "Al119": 2.3}, "gap_eV": {"r²SCAN+rVV10": 1.76, "HSE06-D3(BJ)": 2.37}, "band_edges_from_the_vacuum_eV": {"r²SCAN+rVV10": {"highest_filled": -4.38, "lowest_empty": -2.61}, "HSE06-D3(BJ)": {"highest_filled": -4.71, "lowest_empty": -2.34}}, "dipole_e_Å": 0.97}, {"state": "the arriving gas", "is": "a molecule of ZnC₄H₁₀", "lengths_Å": {"Zn121–C122": 1.93}, "bonded_neighbours_Å": {"Zn121": "C129 1.93, C122 1.93", "C122": "H128 1.10, H127 1.10, C123 1.53, Zn121 1.93"}, "bader_charges_e": {"Zn121": 0.78, "C122": -0.31}, "homo_lumo_gap_eV": {"r²SCAN+rVV10": 5.11, "HSE06-D3(BJ)": 5.47}}, {"state": "the adsorbed complex", "is": "a minimum off the path, the lowest that was found with the gas whole, which may lie at another site", "energy_eV": -2.43, "lengths_Å": {"Zn121–C122": 2.08, "Zn121–N4": 2.02, "C129–Al119": 2.3}, "bonded_neighbours_Å": {"N4": "Al16 1.84, Al18 1.84, Al13 1.85, Zn121 2.02", "Al119": "N8 1.89, N5 1.90, N10 1.90, H134 1.98, H135 2.00, C129 2.30", "Zn121": "N4 2.02, C129 2.08, C122 2.08", "C122": "H128 1.11, H127 1.11, C123 1.53, Zn121 2.08, Al120 2.35", "C129": "H134 1.11, H135 1.12, C130 1.53, Zn121 2.08, Al119 2.30"}, "bader_charges_e": {"N4": -2.33, "Al119": 2.44, "Zn121": 0.96, "C122": -0.42, "C129": -0.42, "sum over the atoms from the gas": -0.21}, "gap_eV": {"r²SCAN+rVV10": 1.72, "HSE06-D3(BJ)": 2.39}, "dipole_e_Å": 1.06, "other_bonds_since_the_reactants": "Al119–C129, Al119–H134, Al119–H135, Al120–C122 and Al120–H128 formed"}, {"state": "the path's start", "is": "no minimum, but the point from which DFT's free relaxation began, as the potential's search placed it", "energy_eV": -0.51, "lengths_Å": {"Zn121–N4": 3.72, "C122–Al119": 3.7, "Zn121–C122": 1.94}}, {"state": "the path's end", "is": "a minimum", "energy_eV": -3.55, "lengths_Å": {"Zn121–N4": 1.87, "C122–Al119": 1.96, "Zn121–C122": 3.93}, "bonded_neighbours_Å": {"N4": "Al16 1.85, Al13 1.87, Al18 1.87, Zn121 1.87", "Al119": "C122 1.96, N10 1.96, N8 1.99, N5 1.99", "Zn121": "N4 1.87, C129 1.95, Al120 2.89", "C122": "H128 1.10, H127 1.10, C123 1.54, Al119 1.96"}, "bader_charges_e": {"N4": -2.24, "Al119": 2.44, "Zn121": 0.93, "C122": -0.66, "sum over the atoms from the gas": -0.29}, "gap_eV": {"r²SCAN+rVV10": 1.73, "HSE06-D3(BJ)": 2.41}, "dipole_e_Å": 0.84, "other_bonds_since_the_reactants": "Al120–Zn121 formed"}]}, "structures": {"about": "Positions in Å of the reacting groups and the atoms that hold them, with the vacuum along +z. The slab is periodic in its plane, so two bonded atoms may be printed a cell apart. The minima and saddles are r²SCAN+rVV10's.", "the path's start": "N4 4.49 1.54 16.28; N5 1.86 3.20 16.44; N8 4.37 4.64 16.44; N10 1.87 6.08 16.45; Al13 3.65 0.08 15.68; Al16 6.17 1.54 15.68; Al18 3.65 2.99 15.69; Al119 2.70 4.63 17.28; Al120 2.70 -1.57 17.25; Zn121 4.77 0.90 19.93; C122 3.92 2.64 20.14; C123 3.92 3.08 21.61; H124 3.45 4.06 21.76; H125 3.39 2.37 22.25; H126 4.94 3.16 22.01; H127 4.47 3.35 19.51; H128 2.90 2.57 19.75; C129 5.65 -0.81 20.21; C130 5.71 -1.20 21.70; H131 6.24 -2.14 21.85; H132 6.22 -0.45 22.30; H133 4.71 -1.32 22.13; H134 5.17 -1.60 19.63; H135 6.67 -0.74 19.81", "the path's end": "N4 4.43 1.54 16.29; N5 1.87 3.19 16.45; N8 4.36 4.64 16.43; N10 1.86 6.09 16.44; Al13 3.61 0.02 15.56; Al16 6.18 1.56 15.69; Al18 3.59 3.10 15.67; Al119 2.69 4.67 17.50; Al120 2.70 -1.52 17.30; Zn121 3.78 1.07 17.98; C122 2.83 4.59 19.45; C123 3.59 5.80 20.03; H124 3.06 6.73 19.81; H125 3.71 5.74 21.12; H126 4.58 5.89 19.59; H127 3.35 3.66 19.73; H128 1.84 4.51 19.91; C129 3.03 0.08 19.49; C130 1.66 0.61 19.92; H131 1.24 0.03 20.74; H132 1.75 1.65 20.26; H133 0.95 0.60 19.09; H134 2.94 -1.02 19.28; H135 3.74 0.05 20.32"}, "run_times": ["relaxations with the learned potential PET-MAD and D3(BJ) (120 atoms): 26 s on 8 vCPUs (Intel Xeon).", "search for the step's paths with the learned potential PET-MAD and D3(BJ), 2 runs (135 atoms): 3,629 to 9,402 s each on 16 vCPUs (AMD EPYC).", "r²SCAN+rVV10 relaxation in our DFT code, with the learned potential PET-MAD choosing the steps, 7 runs (120 to 135 atoms): 36 to 480 s each on 16 vCPUs (AMD EPYC, Intel Xeon).", "r²SCAN+rVV10 single point in our DFT code, with a search for lower electronic states, 9 runs (120 to 135 atoms): 65 to 224 s each on 16 vCPUs (AMD EPYC, AMD EPYC 9755, Intel Xeon).", "r²SCAN+rVV10 relaxation of a molecule in our DFT code, with the learned potential PET-MAD choosing the steps (15 atoms): 31 s on 8 vCPUs (AMD EPYC).", "r²SCAN+rVV10 single point of a molecule in our DFT code, with a search for lower electronic states (15 atoms): 25 s on 8 vCPUs (AMD EPYC).", "r²SCAN+rVV10 search for saddles and their ends in our DFT code, with the learned potential PET-MAD choosing the steps, 2 runs (135 atoms): 490 to 2,311 s each on 16 vCPUs (AMD EPYC, Intel Xeon).", "search for the lowest product with the learned potential PET-MAD and D3(BJ) (135 atoms): 566 s on 16 vCPUs (AMD EPYC).", "rev-vdW-DF2 single point of a molecule in our DFT code, with a search for lower electronic states (15 atoms): 20 s on 8 vCPUs (AMD EPYC).", "RPBE single point of a molecule in our DFT code, with a search for lower electronic states (15 atoms): 10 s on 8 vCPUs (AMD EPYC).", "HSE06-D3(BJ) single point of a molecule in our DFT code, with a search for lower electronic states (15 atoms): 30 s on 8 vCPUs (AMD EPYC).", "ωB97M-V single point of a molecule in our DFT code, with a search for lower electronic states (15 atoms): 63 s on 8 vCPUs (AMD EPYC).", "rev-vdW-DF2 single point in our DFT code, with a search for lower electronic states, 3 runs (120 to 135 atoms): 58 to 115 s each on 16 vCPUs (AMD EPYC, AMD EPYC 9755, Intel Xeon).", "RPBE single point in our DFT code, with a search for lower electronic states, 3 runs (120 to 135 atoms): 59 to 82 s each on 16 vCPUs (AMD EPYC, Intel Xeon).", "HSE06-D3(BJ) single point in our DFT code, with a search for lower electronic states, 3 runs (120 to 135 atoms): 21 to 27 s each on one H100.", "ωB97M-V single point in our DFT code, with a search for lower electronic states, 3 runs (120 to 135 atoms): 43 to 47 s each on one H100.", "r²SCAN+rVV10 force constants by finite differences in our DFT code, 4 runs (120 to 135 atoms): 631 to 2,854 s each on 16 vCPUs (Intel Xeon, Intel Xeon 6975P-C, Intel Xeon Platinum 8488C).", "r²SCAN+rVV10 force constants by finite differences in our DFT code (15 atoms): 206 s on 8 vCPUs (AMD EPYC).", "rev-vdW-DF2 single points on 2 structures in our DFT code, with a search for lower electronic states (135 atoms): 162 s on 16 vCPUs (Intel Xeon).", "RPBE single points on 2 structures in our DFT code, with a search for lower electronic states (135 atoms): 236 s on 16 vCPUs (Intel Xeon).", "HSE06-D3(BJ) single points on 2 structures in our DFT code, with a search for lower electronic states (135 atoms): 44 s on one H100.", "ωB97M-V single points on 2 structures in our DFT code, with a search for lower electronic states (135 atoms): 80 s on one H100."]}